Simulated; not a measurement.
{"formula": "SrVF6", "space_group": "P-1", "property": "infrared spectrum", "method": {"name": "r²SCAN+U (U = 1 eV on V), from the harmonic vibrations at Γ and the Born charges, with those charges from Berry phases, and with the electronic permittivity in HSE06", "program": "dft", "known_error": "In our tests of r²SCAN on 200 measured infrared and Raman lines of 41 crystals, half of the frequencies were within 1.6% and nine in ten within 7%, soft ones worst, but no intensity was compared with a measurement; none of those tests was on a magnet."}, "notes": ["In our tests HSE06's electronic permittivity was 5% below the measured one in MnO, and 7 to 25% below PBEsol+U's in four oxides.", "By symmetry, the optical modes are 9Ag, seen in Raman spectra alone; and 12Au, seen in infrared spectra alone.", "Only a few kinds of bond are examined in naming a mode's motion, so it may also stretch others.", "The lines are at their harmonic, transverse frequencies. Stability away from Γ wasn't calculated. Intensities are areas, averaged over directions and for a mole of the formula as it's written. A relative one has the largest as 100, and is null where symmetry forbids the line. Only the main shares of the kinetic energy are given.", "The remaining notes are on the crystal's structure and ground state.", "In our tests on five chlorides and bromides, the gap in r²SCAN with a U was up to 1.5 eV too narrow. We have tested no fluoride, whose gap may be several eV too narrow.", "r²SCAN+U can choose the wrong magnetic order, or give one to a crystal that really has none.", "A U can give moments to a compound with one d electron that really has none, as it does the metal SrVO₃, and VO₂, whose ions really pair.", "With a U, an order of the d orbitals can distort a crystal far more than it really does."], "caution": "Some of these results are doubtful; see the notes after them.", "values": {"infrared_active_lines": 12, "strongest_line_cm-1": 601, "its_intensity_km_per_mol": 790, "total_intensity_km_per_mol": 2947, "highest_polar_longitudinal_frequency_cm-1": 734, "lines": [{"frequency_cm-1": 69, "symmetry": "Ag", "relative_intensity": null, "raman_active": true, "kinetic_energy": "F 100%", "motion": "turns VF₆ groups"}, {"frequency_cm-1": 98, "symmetry": "Au", "relative_intensity": 19, "raman_active": false, "kinetic_energy": "Sr 65%, F 28%"}, {"frequency_cm-1": 104, "symmetry": "Au", "relative_intensity": 19, "raman_active": false, "kinetic_energy": "Sr 65%, F 27%"}, {"frequency_cm-1": 111, "symmetry": "Au", "relative_intensity": 31, "raman_active": false, "kinetic_energy": "Sr 62%, F 35%"}, {"frequency_cm-1": 136, "symmetry": "Ag", "relative_intensity": null, "raman_active": true, "kinetic_energy": "F 100%", "motion": "turns VF₆ groups"}, {"frequency_cm-1": 145, "symmetry": "Ag", "relative_intensity": null, "raman_active": true, "kinetic_energy": "F 100%", "motion": "turns VF₆ groups"}, {"frequency_cm-1": 208, "symmetry": "Au", "relative_intensity": 0, "raman_active": false, "kinetic_energy": "F 98%", "motion": "bends VF₆ groups"}, {"frequency_cm-1": 219, "symmetry": "Au", "relative_intensity": 0, "raman_active": false, "kinetic_energy": "F 95%", "motion": "bends VF₆ groups"}, {"frequency_cm-1": 237, "symmetry": "Au", "relative_intensity": 0, "raman_active": false, "kinetic_energy": "F 99%", "motion": "bends VF₆ groups"}, {"frequency_cm-1": 255, "symmetry": "Ag", "relative_intensity": null, "raman_active": true, "kinetic_energy": "F 100%", "motion": "bends VF₆ groups"}, {"frequency_cm-1": 261, "symmetry": "Ag", "relative_intensity": null, "raman_active": true, "kinetic_energy": "F 100%", "motion": "bends VF₆ groups"}, {"frequency_cm-1": 270, "symmetry": "Au", "relative_intensity": 9, "raman_active": false, "kinetic_energy": "F 69%, V 30%", "motion": "bends VF₆ groups"}, {"frequency_cm-1": 276, "symmetry": "Au", "relative_intensity": 6, "raman_active": false, "kinetic_energy": "F 71%, V 29%", "motion": "bends VF₆ groups"}, {"frequency_cm-1": 300, "symmetry": "Ag", "relative_intensity": null, "raman_active": true, "kinetic_energy": "F 100%", "motion": "bends VF₆ groups"}, {"frequency_cm-1": 338, "symmetry": "Au", "relative_intensity": 5, "raman_active": false, "kinetic_energy": "F 72%, V 26%", "motion": "bends VF₆ groups"}, {"frequency_cm-1": 467, "symmetry": "Ag", "relative_intensity": null, "raman_active": true, "kinetic_energy": "F 100%", "motion": "stretches V–F antisymmetrically"}, {"frequency_cm-1": 496, "symmetry": "Ag", "relative_intensity": null, "raman_active": true, "kinetic_energy": "F 100%", "motion": "stretches V–F antisymmetrically"}, {"frequency_cm-1": 547, "symmetry": "Au", "relative_intensity": 87, "raman_active": false, "kinetic_energy": "F 58%, V 42%", "motion": "stretches V–F antisymmetrically"}, {"frequency_cm-1": 553, "symmetry": "Au", "relative_intensity": 95, "raman_active": false, "kinetic_energy": "F 52%, V 48%", "motion": "stretches V–F antisymmetrically"}, {"frequency_cm-1": 601, "symmetry": "Au", "relative_intensity": 100, "raman_active": false, "kinetic_energy": "F 59%, V 41%", "motion": "stretches V–F antisymmetrically"}, {"frequency_cm-1": 631, "symmetry": "Ag", "relative_intensity": null, "raman_active": true, "kinetic_energy": "F 100%", "motion": "stretches V–F symmetrically"}]}, "structure": {"cell": {"a": 4.626, "b": 4.646, "c": 4.819, "alpha": 98.12, "beta": 98.09, "gamma": 98.47}, "sites": [["Sr", "1a", 0, 0, 0], ["V", "1h", 0.5, 0.5, 0.5], ["F", "2i", 0.1886, 0.2582, 0.5767], ["F", "2i", 0.2504, 0.5717, 0.1878], ["F", "2i", 0.4251, 0.8165, 0.747]], "relaxed_in": "r²SCAN+U (U = 1 eV on V)", "starting_structure": "a calculated one, made by putting other elements into a structure from the Materials Project or the Crystallography Open Database and relaxing it with the learned potential PET-OMat"}, "ground_state": {"method": "r²SCAN+U", "program": "dft", "energy_above_hull_meV_per_atom": 0, "magnetic_order": "ferromagnetic", "kind_of_order_is_decided_in_this_method": false}, "notes_on_the_results": {"notes": ["The second strongest line, at 553 cm⁻¹, is 95% as strong as the strongest, so a small error could make them change places.", "The Born charges, as means over directions and each element's atoms, are 2.71 for Sr, 4.30 for V and −1.17 for F. A line's dipole needn't follow from the mean Born charges, since their principal values run from −2.12 to −0.63 for F.", "The remaining notes are on the crystal's structure and ground state.", "The crystal's relaxation moved far from the starting structure.", "The crystal's relaxation began in space group R-3 with 8 atoms in the primitive cell, and didn't keep that symmetry.", "The magnetic order is undecided, since the lowest states are too close to rank with confidence.", "The gap depends on the order: in r²SCAN+U and on the same k-points, another state, with opposed spins and no net moment, has a gap that is 0.11 eV wider."]}, "run_times": {"this_property": ["r²SCAN+U finite-difference Γ-point phonons with their ground state (8 atoms, 250 k-points, spin-polarised): 9.3 min on 16 vCPUs (AMD EPYC).", "r²SCAN+U single point with Berry-phase polarisation, 25 runs (8 atoms, 8×8×8 k-mesh, spin-polarised): 17 to 50 s each on 16 vCPUs, summing to 13 min.", "HSE06 single point (8 atoms, 96 k-points, spin-polarised): 5.4 min on 16 vCPUs (AMD EPYC).", "HSE06 DFPT permittivity and Born charges with their ground state (8 atoms, 96 k-points, further k-points of its own for the field's response, spin-polarised): 4.6 min on 16 vCPUs (AMD EPYC).", "Together these used 8.6 vCPU-hours."]}}